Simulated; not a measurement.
{"material": "Rh₂Sn on 3C-SiC(001)", "family": "contacts to silicon carbide", "design": {"semiconductor": "3C-SiC", "face": "(001)", "contact": "Rh2Sn"}, "name": "Rh₂Sn on 3C-SiC(001)", "semiconductor": "3C-SiC", "semiconductor_face": "(001)", "contact": "Rh2Sn", "contact_structure": "relaxed from COD 1522864", "contact_space_group": "Pnma", "spin": "none, so any magnetic order is left out", "terminating_element": null, "segregated_element": null, "method": "Periodic cells of alternating semiconductor and contact, each with two interfaces and its own orientation of the contact, which takes the strain. The learned potential PET-MAD chose each cell's endings and arrangement. Our DFT code then relaxed all but the semiconductor's middle in r²SCAN (PAW, 480 eV). A barrier joins r²SCAN's Fermi level to the bulk's HSE06 band edges through the electrostatic potential in that middle, with spin–orbit coupling in the valence edge. It and the interface energy are means of the cell's two interfaces. The interface energy is against the bulk semiconductor and the strained contact, whose strain energy is the learned potential's, at the chemical potentials given, which are in the middle of any range that is left free, and against the pure element for any added atoms. That with no reservoir has each cell at the potentials that favour it least, of those that the two crystals allow. A relaxation has settled once its forces are under 0.12 eV/Å and the next step promises under 0.03 eV, or once they are under 0.35 eV/Å and two steps have gained under 0.03 eV.", "check_against_measurements": {"summary": "This method failed its comparison with measurements on such contacts. Against 8 published barriers of cleanly laid or reacted contacts on bare 6H-SiC, it was 0.39 eV off (root mean square), and 0.18 eV too high on average. Seven more, on oxygen-covered 3C-SiC, were 0.71 eV too low. Over all 15, the difference between two contacts was 0.51 eV off, which is worse than the 0.41 eV of predicting none, and had the right sign in only 12 of 23 pairs that differ by 0.2 eV or more. Most compounds, and interface energies, are unchecked. The calculated gaps are 0.11 to 0.14 eV under the measured ones in Hara's thesis (Kyoto University). So these values are this method's, and aren't known to be a real contact's.", "properties": {}}, "notes": ["with one cell, the barrier is that of the arrangement found, and another search could give a different one", "every interface is clean and at 0 K; the search lets the outer 3 to 4 Å of each crystal mix, which for a reactive metal can take up most or all of the contact, as that may be only 11 Å thick", "the search is short and can miss the lowest arrangement, and the barriers have no image lowering or band bending", "the k-mesh is shifted to leave out the zone's centre, so states at a band's very edge aren't sampled; a negative barrier means that the Fermi level lies in the band, and its size is rough", "VASP supplied the band edges' small steps from the k-mesh to the true extrema, and the spin–orbit shift"], "electron_barrier_eV": 0.85, "hole_barrier_eV": 1.37, "hse06_band_gap_eV": 2.22, "interface_energy_J_per_m2": 0.9, "interface_energy_with_no_reservoir_J_per_m2": 1.47, "values_are": "means over the cells", "cells_without_a_result": 0, "barrier_standard_error_eV": 0.27, "barrier_standard_error_is": "from the 0.27 eV by which such a contact's cells usually scatter", "chemical_potentials_against_the_elements_eV": {"Si": -0.36, "C": -0.36, "Rh": -0.31, "Sn": -0.62}, "cells": [{"contact_face": "(001)", "contact_strains_percent": [0.9, -6.5], "area_angstrom2": 66.3, "formula": "C63Rh42Si71Sn18", "electron_barrier_eV": 0.85, "hole_barrier_eV": 1.37, "interface_energy_J_per_m2": 0.9, "k_mesh": [4, 4, 1], "largest_force_eV_per_angstrom": 0.044, "relaxation_settled": true, "thickest_mixed_layer_angstrom": 0.9, "contact_atoms": 60, "contact_atoms_over_3.6_angstrom_from_the_semiconductors": 38, "structure_from_the_learned_potential": {"lattice_angstrom": [[3.079, 6.157, 0.0], [-9.236, 3.079, 0.0], [-0.686, -1.488, 36.27]], "species": ["Sn", "Sn", "Sn", "Rh", "Rh", "Rh", "Rh", "Sn", "Rh", "Sn", "Sn", "Si", "Rh", "Rh", "Rh", "Rh", "Rh", "Rh", "Rh", "Si", "Si", "Si", "Si", "Si", "Si", "Si", "C", "C", "C", "C", "C", "C", "C", "Si", "Si", "Si", "Si", "Si", "Si", "Si", "C", "C", "C", "C", "C", "C", "C", "Si", "Si", "Si", "Si", "Si", "Si", "Si", "C", "C", "C", "C", "C", "C", "C", "Si", "Si", "Si", "Si", "Si", "Si", "Si", "C", "C", "C", "C", "C", "C", "C", "Si", "Si", "Si", "Si", "Si", "Si", "Si", "C", "C", "C", "C", "C", "C", "C", "Si", "Si", "Si", "Si", "Si", "Si", "Si", "C", "C", "C", "C", "C", "C", "C", "Si", "Si", "Si", "Si", "Si", "Si", "Si", "C", "C", "C", "C", "C", "C", "C", "Si", "Si", "Si", "Si", "Si", "Si", "Si", "C", "C", "C", "C", "C", "C", "C", "Si", "Si", "Si", "Si", "Si", "Si", "Si", "C", "C", "C", "C", "C", "C", "C", "Si", "Si", "Si", "Si", "Si", "Si", "Si", "Rh", "Rh", "Rh", "Rh", "Rh", "Rh", "Rh", "Sn", "Rh", "Sn", "Rh", "Sn", "Rh", "Rh", "Rh", "Sn", "Sn", "Sn", "Rh", "Rh", "Rh", "Rh", "Rh", "Rh", "Sn", "Sn", "Sn", "Rh", "Rh", "Rh", "Rh", "Rh", "Rh", "Sn", "Sn", "Sn", "Rh", "Rh", "Rh", "Rh", "Rh", "Rh"], "cartesian_positions_angstrom": [[-1.642, 1.74, -15.636], [-2.655, 6.885, -15.489], [-6.62, 5.886, -15.409], [-5.949, 3.308, -15.336], [2.12, 5.333, -15.211], [-2.38, 4.146, -14.932], [0.269, 2.855, -14.271], [-0.232, 5.537, -14.078], [-4.531, 5.978, -13.861], [-8.042, 2.928, -13.879], [-4.404, 3.229, -13.284], [-1.677, 2.927, -12.812], [-6.443, 4.726, -12.27], [-3.128, 7.682, -12.219], [-2.723, 4.965, -12.162], [-6.213, 7.49, -12.138], [-3.085, 1.152, -12.1], [-0.096, 1.313, -12.048], [0.149, 4.228, -11.94], [-4.615, 4.703, -10.561], [-4.646, 7.706, -10.434], [-1.599, 7.685, -10.414], [-7.73, 4.645, -10.366], [-1.458, 4.632, -10.295], [-1.577, 1.489, -10.3], [1.62, 4.627, -10.272], [-4.622, 3.125, -9.371], [-4.622, 6.164, -9.31], [-7.701, 3.081, -9.285], [-1.549, 3.067, -9.238], [-1.528, 6.182, -9.23], [-7.692, 6.146, -9.205], [1.545, 6.15, -9.174], [-6.146, 3.09, -8.223], [-3.11, 3.095, -8.205], [-3.093, 6.162, -8.195], [-6.133, 6.146, -8.172], [-9.211, 3.078, -8.148], [-0.005, 3.073, -8.145], [-0.007, 6.168, -8.132], [-3.077, 7.707, -7.107], [-3.095, 4.622, -7.094], [-6.147, 4.606, -7.089], [-3.092, 1.565, -7.079], [-6.148, 7.689, -7.075], [-0.009, 4.618, -7.063], [0.005, 1.537, -7.062], [-4.608, 7.697, -5.995], [-4.627, 1.546, -5.993], [-4.619, 4.617, -5.989], [1.542, 4.617, -5.986], [-1.554, 4.618, -5.991], [-7.686, 4.614, -5.988], [-1.546, 1.546, -5.988], [-1.543, 3.081, -4.896], [-1.544, 6.159, -4.902], [-7.693, 6.155, -4.898], [1.537, 6.161, -4.899], [-4.62, 3.08, -4.896], [-4.615, 6.159, -4.9], [-7.693, 3.076, -4.898], [0.0, 0.0, -3.81], [0.0, 3.079, -3.81], [-6.157, 3.079, -3.81], [-6.157, 6.157, -3.81], [0.0, 6.157, -3.81], [-3.079, 3.079, -3.81], [-3.079, 6.157, -3.81], [0.0, 1.539, -2.721], [0.0, 4.618, -2.721], [-6.157, 4.618, -2.721], [-6.157, 7.696, -2.721], [-3.079, 1.539, -2.721], [-3.079, 4.618, -2.721], [-3.079, 7.696, -2.721], [-4.618, 7.696, -1.633], [-7.696, 4.618, -1.633], [-4.618, 1.539, -1.633], [-4.618, 4.618, -1.633], [1.539, 4.618, -1.633], [-1.539, 1.539, -1.633], [-1.539, 4.618, -1.633], [-7.696, 3.079, -0.544], [-7.696, 6.157, -0.544], [-4.618, 3.079, -0.544], [-4.618, 6.157, -0.544], [1.539, 6.157, -0.544], [-1.539, 3.079, -0.544], [-1.539, 6.157, -0.544], [-3.079, 6.157, 0.544], [-6.157, 3.079, 0.544], [0.0, 6.157, 0.544], [-3.079, 3.079, 0.544], [-6.157, 6.157, 0.544], [0.0, 0.0, 0.544], [0.0, 3.079, 0.544], [-3.079, 7.696, 1.633], [-6.157, 4.618, 1.633], [-3.079, 1.539, 1.633], [-3.079, 4.618, 1.633], [-6.157, 7.696, 1.633], [0.0, 1.539, 1.633], [0.0, 4.618, 1.633], [-1.539, 4.618, 2.721], [-4.618, 1.539, 2.721], [1.539, 4.618, 2.721], [-1.539, 1.539, 2.721], [-4.618, 4.618, 2.721], [-4.618, 7.696, 2.721], [-7.696, 4.618, 2.721], [-1.539, 6.157, 3.81], [-4.618, 3.079, 3.81], [1.539, 6.157, 3.81], [-1.539, 3.079, 3.81], [-4.618, 6.157, 3.81], [-7.696, 3.079, 3.81], [1.539, 3.079, 3.81], [0.004, 3.067, 4.91], [0.006, 6.145, 4.903], [-6.16, 6.163, 4.91], [0.002, -0.006, 4.911], [-3.077, 3.073, 4.902], [-3.082, 6.158, 4.899], [-6.161, 3.088, 4.906], [-3.082, 4.618, 5.98], [-3.087, 7.703, 5.985], [-3.074, 1.525, 5.986], [0.015, 4.604, 5.997], [-6.169, 4.63, 6.002], [0.01, 1.526, 6.008], [-6.159, 7.697, 6.013], [-1.538, 4.604, 7.059], [-1.543, 7.686, 7.06], [-4.62, 4.634, 7.073], [-1.539, 1.504, 7.087], [-4.612, 7.712, 7.1], [-7.694, 4.626, 7.123], [1.542, 4.597, 7.122], [-4.636, 3.08, 8.114], [-1.536, 6.141, 8.122], [-1.552, 3.058, 8.129], [-4.604, 6.175, 8.17], [-7.687, 3.092, 8.21], [1.538, 6.127, 8.216], [-7.69, 6.15, 8.256], [-3.102, 3.063, 9.195], [-3.048, 6.148, 9.259], [-6.124, 3.102, 9.299], [-0.042, 6.128, 9.287], [-0.067, 3.055, 9.298], [-9.221, 3.07, 9.339], [-6.094, 6.187, 9.347], [-3.444, 1.582, 10.91], [-2.913, 4.552, 10.932], [-5.623, 4.615, 11.011], [-2.887, 7.693, 11.012], [-0.33, 1.518, 11.044], [-0.291, 4.581, 11.09], [-5.97, 7.738, 11.175], [-7.697, 5.957, 12.138], [-7.359, 3.312, 12.552], [1.154, 6.289, 12.556], [-2.471, 2.824, 12.956], [-3.613, 6.079, 12.945], [-5.871, 5.462, 13.891], [-1.194, 6.639, 13.735], [-0.11, 1.555, 13.954], [-4.997, 2.95, 13.871], [-5.81, 8.051, 14.198], [-0.67, 4.084, 14.257], [-7.208, 3.635, 15.362], [-3.174, 4.59, 15.132], [1.137, 5.734, 15.188], [-3.586, 7.228, 15.515], [-2.556, 2.096, 15.562], [-7.743, 6.248, 15.706], [-0.247, 1.417, 16.67], [-5.376, 5.509, 16.614], [-1.271, 6.516, 16.506], [-5.99, 8.104, 16.932], [-4.912, 2.973, 16.799], [-0.904, 4.0, 16.936], [-7.261, 4.351, 18.095], [-3.176, 5.354, 17.997], [0.919, 6.388, 17.974], [-3.763, 7.966, 18.244], [-2.764, 2.822, 18.395], [1.342, 3.875, 18.376], [-0.427, 2.144, 19.381], [-5.528, 6.251, 19.401], [-1.458, 7.245, 19.272], [-6.034, 8.817, 19.767], [-5.034, 3.67, 19.624], [-1.037, 4.702, 19.687]]}, "structure_relaxed_in_r2scan": {"lattice_angstrom": [[3.079, 6.157, 0.0], [-9.236, 3.079, 0.0], [-0.677, -1.488, 36.397]], "species": ["Sn", "Sn", "Sn", "Rh", "Rh", "Rh", "Rh", "Sn", "Rh", "Sn", "Sn", "Si", "Rh", "Rh", "Rh", "Rh", "Rh", "Rh", "Rh", "Si", "Si", "Si", "Si", "Si", "Si", "Si", "C", "C", "C", "C", "C", "C", "C", "Si", "Si", "Si", "Si", "Si", "Si", "Si", "C", "C", "C", "C", "C", "C", "C", "Si", "Si", "Si", "Si", "Si", "Si", "Si", "C", "C", "C", "C", "C", "C", "C", "Si", "Si", "Si", "Si", "Si", "Si", "Si", "C", "C", "C", "C", "C", "C", "C", "Si", "Si", "Si", "Si", "Si", "Si", "Si", "C", "C", "C", "C", "C", "C", "C", "Si", "Si", "Si", "Si", "Si", "Si", "Si", "C", "C", "C", "C", "C", "C", "C", "Si", "Si", "Si", "Si", "Si", "Si", "Si", "C", "C", "C", "C", "C", "C", "C", "Si", "Si", "Si", "Si", "Si", "Si", "Si", "C", "C", "C", "C", "C", "C", "C", "Si", "Si", "Si", "Si", "Si", "Si", "Si", "C", "C", "C", "C", "C", "C", "C", "Si", "Si", "Si", "Si", "Si", "Si", "Si", "Rh", "Rh", "Rh", "Rh", "Rh", "Rh", "Rh", "Sn", "Rh", "Sn", "Rh", "Sn", "Rh", "Rh", "Rh", "Sn", "Sn", "Sn", "Rh", "Rh", "Rh", "Rh", "Rh", "Rh", "Sn", "Sn", "Sn", "Rh", "Rh", "Rh", "Rh", "Rh", "Rh", "Sn", "Sn", "Sn", "Rh", "Rh", "Rh", "Rh", "Rh", "Rh"], "cartesian_positions_angstrom": [[-1.63, 1.784, -15.722], [-2.638, 6.896, -15.681], [-6.675, 5.865, -15.53], [-6.13, 3.286, -15.459], [2.119, 5.321, -15.322], [-2.311, 4.246, -15.025], [0.22, 3.076, -14.403], [-0.207, 5.767, -14.138], [-4.537, 6.095, -14.062], [-8.065, 2.825, -13.786], [-4.424, 3.183, -13.574], [-1.627, 3.045, -12.903], [-6.242, 4.693, -12.224], [-3.087, 7.552, -12.189], [-2.982, 4.85, -12.137], [-6.216, 7.373, -12.129], [-3.077, 1.346, -12.154], [-0.015, 1.485, -12.121], [0.087, 4.403, -12.004], [-4.634, 4.648, -10.437], [-4.637, 7.671, -10.428], [-1.55, 7.681, -10.376], [-7.699, 4.64, -10.379], [-1.504, 4.63, -10.313], [-1.563, 1.499, -10.33], [1.578, 4.604, -10.284], [-4.626, 3.093, -9.31], [-4.626, 6.156, -9.269], [-7.7, 3.067, -9.301], [-1.54, 3.065, -9.246], [-1.536, 6.167, -9.224], [-7.689, 6.135, -9.212], [1.554, 6.146, -9.207], [-6.158, 3.077, -8.199], [-3.091, 3.081, -8.183], [-3.088, 6.156, -8.17], [-6.146, 6.146, -8.154], [-9.217, 3.072, -8.158], [-0.002, 3.067, -8.151], [0.0, 6.156, -8.143], [-3.08, 7.701, -7.09], [-3.085, 4.615, -7.083], [-6.153, 4.603, -7.081], [-3.083, 1.548, -7.077], [-6.148, 7.69, -7.072], [-0.002, 4.611, -7.068], [0.006, 1.53, -7.068], [-4.613, 7.695, -5.988], [-4.622, 1.541, -5.991], [-4.618, 4.61, -5.99], [1.542, 4.615, -5.986], [-1.544, 4.615, -5.988], [-7.691, 4.613, -5.986], [-1.54, 1.539, -5.988], [-1.54, 3.078, -4.898], [-1.542, 6.157, -4.901], [-7.694, 6.154, -4.899], [1.538, 6.156, -4.899], [-4.618, 3.076, -4.897], [-4.616, 6.154, -4.901], [-7.695, 3.076, -4.897], [0.0, 0.0, -3.81], [0.0, 3.079, -3.81], [-6.157, 3.079, -3.81], [-6.157, 6.157, -3.81], [0.0, 6.157, -3.81], [-3.079, 3.079, -3.81], [-3.079, 6.157, -3.81], [0.0, 1.539, -2.721], [0.0, 4.618, -2.721], [-6.157, 4.618, -2.721], [-6.157, 7.696, -2.721], [-3.079, 1.539, -2.721], [-3.079, 4.618, -2.721], [-3.079, 7.696, -2.721], [-4.618, 7.696, -1.633], [-7.696, 4.618, -1.633], [-4.618, 1.539, -1.633], [-4.618, 4.618, -1.633], [1.539, 4.618, -1.633], [-1.539, 1.539, -1.633], [-1.539, 4.618, -1.633], [-7.696, 3.079, -0.544], [-7.696, 6.157, -0.544], [-4.618, 3.079, -0.544], [-4.618, 6.157, -0.544], [1.539, 6.157, -0.544], [-1.539, 3.079, -0.544], [-1.539, 6.157, -0.544], [-3.079, 6.157, 0.544], [-6.157, 3.079, 0.544], [0.0, 6.157, 0.544], [-3.079, 3.079, 0.544], [-6.157, 6.157, 0.544], [0.0, 0.0, 0.544], [0.0, 3.079, 0.544], [-3.079, 7.696, 1.633], [-6.157, 4.618, 1.633], [-3.079, 1.539, 1.633], [-3.079, 4.618, 1.633], [-6.157, 7.696, 1.633], [0.0, 1.539, 1.633], [0.0, 4.618, 1.633], [-1.539, 4.618, 2.721], [-4.618, 1.539, 2.721], [1.539, 4.618, 2.721], [-1.539, 1.539, 2.721], [-4.618, 4.618, 2.721], [-4.618, 7.696, 2.721], [-7.696, 4.618, 2.721], [-1.539, 6.157, 3.81], [-4.618, 3.079, 3.81], [1.539, 6.157, 3.81], [-1.539, 3.079, 3.81], [-4.618, 6.157, 3.81], [-7.696, 3.079, 3.81], [1.539, 3.079, 3.81], [0.003, 3.071, 4.904], [0.005, 6.145, 4.895], [-6.161, 6.167, 4.903], [0.002, -0.002, 4.907], [-3.077, 3.074, 4.895], [-3.082, 6.161, 4.889], [-6.16, 3.088, 4.9], [-3.081, 4.622, 5.968], [-3.088, 7.7, 5.974], [-3.071, 1.523, 5.976], [0.015, 4.607, 5.992], [-6.17, 4.635, 5.991], [0.008, 1.532, 6.005], [-6.159, 7.7, 6.009], [-1.541, 4.612, 7.046], [-1.544, 7.682, 7.038], [-4.62, 4.642, 7.052], [-1.539, 1.509, 7.078], [-4.609, 7.713, 7.089], [-7.692, 4.63, 7.114], [1.541, 4.606, 7.115], [-4.637, 3.082, 8.074], [-1.538, 6.142, 8.122], [-1.546, 3.065, 8.116], [-4.598, 6.177, 8.166], [-7.686, 3.092, 8.202], [1.541, 6.134, 8.22], [-7.694, 6.162, 8.247], [-3.117, 3.044, 9.148], [-3.046, 6.146, 9.28], [-6.115, 3.108, 9.267], [-0.038, 6.136, 9.284], [-0.065, 3.043, 9.297], [-9.212, 3.088, 9.337], [-6.1, 6.193, 9.33], [-3.421, 1.609, 10.906], [-2.934, 4.469, 10.915], [-5.663, 4.618, 10.988], [-2.855, 7.757, 11.018], [-0.321, 1.531, 11.064], [-0.338, 4.574, 11.107], [-5.91, 7.766, 11.193], [-7.677, 5.997, 12.114], [-7.337, 3.375, 12.619], [1.142, 6.292, 12.557], [-2.493, 2.801, 13.007], [-3.609, 6.076, 12.876], [-5.833, 5.494, 13.906], [-1.216, 6.642, 13.76], [-0.102, 1.575, 13.954], [-5.001, 2.967, 13.896], [-5.816, 8.082, 14.198], [-0.674, 4.09, 14.246], [-7.205, 3.662, 15.369], [-3.162, 4.621, 15.142], [1.132, 5.737, 15.19], [-3.626, 7.256, 15.537], [-2.558, 2.124, 15.598], [-7.742, 6.269, 15.725], [-0.264, 1.427, 16.658], [-5.388, 5.515, 16.625], [-1.293, 6.536, 16.49], [-6.006, 8.123, 16.973], [-4.913, 2.985, 16.855], [-0.897, 4.026, 16.932], [-7.288, 4.334, 18.107], [-3.165, 5.351, 17.99], [0.876, 6.39, 17.995], [-3.768, 7.959, 18.252], [-2.774, 2.837, 18.427], [1.341, 3.872, 18.4], [-0.442, 2.138, 19.345], [-5.529, 6.241, 19.371], [-1.478, 7.26, 19.325], [-6.101, 8.813, 19.785], [-5.07, 3.65, 19.691], [-0.999, 4.714, 19.69]]}}], "notes_on_the_results": {"notes": ["the search could add or remove atoms at the chemical potentials given, as if from a reservoir, and the interface energy includes what that gained; had the two crystals been their only source, with pure elements left over, the same cells would give 1.47 J/m², or less if those elements reacted in turn"]}, "run_times": ["structure search with the learned potential PET-MAD (194 atoms): 1,447 s on 16 vCPUs (AMD EPYC).", "r²SCAN relaxation in our DFT code (194 atoms): 228 s on 16 vCPUs (AMD EPYC).", "r²SCAN single point in our DFT code (194 atoms): 1,636 s on 16 vCPUs (Intel Xeon)."]}